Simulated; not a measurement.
{"formula": "K3Dy3US8", "space_group": "R-3m", "property": "refractive index and optical absorption", "method": {"name": "r²SCAN+rVV10 by independent particles, moved to HSE06's gap, without excitons, local fields, phonons or spin–orbit coupling", "program": "our DFT code", "known_error": "We have no test on magnets or with 4f electrons held in the core, and in our tests on 54 other crystals with direct gaps over 1.2 eV, it missed the refractive index measured below the gap by 3% on average."}, "notes": ["Spin–orbit coupling, which is left out, splits a partly filled f shell, and may change the gap and this spectrum markedly.", "The onsets share the error of HSE06's gap. We have no test on such magnets, and in our tests on four magnetic dioxides of actinides HSE06 missed the measured gap by 0.3 eV on average.", "The remaining notes are on the crystal's structure and ground state.", "Dy is calculated as trivalent, with its 4f electrons held in the core, so their moment and levels are left out. Its PAW file is pslibrary's, regenerated with an added f projector that was set by agreement with VASP.", "A partly filled 5f shell has several states in r²SCAN, and a calculation can end in one that is up to 0.1 eV per atom above the lowest, with another gap and another ranking of the magnetic orders.", "The ground state's moments on uranium are the spins alone, without the orbital moments that spin–orbit coupling brings. The real moments on uranium, and their order, may be quite different, or they may vanish.", "r²SCAN puts the filled 5f levels of uranium too high and the empty ones too low, so the real gap may be much wider than r²SCAN's.", "r²SCAN+rVV10 can choose the wrong magnetic order, or give one to a crystal that really has none."], "caution": "Some of these results are doubtful; see the notes after them.", "structure": {"cell": {"a": 8.012, "c": 22.012}, "sites": [["K", "9d", 0.5, 0, 0.5], ["Dy", "9e", 0.5, 0, 0], ["U", "3a", 0, 0, 0], ["S", "6c", 0, 0, 0.2658], ["S", "18h", 0.1654, 0.8346, 0.0665]], "relaxed_in": "r²SCAN+rVV10", "starting_structure": "a calculated one from the Alexandria database"}, "values": {"refractive_index_at_long_wavelengths": 2.07, "electronic_permittivity": 4.27, "refractive_index_at_589_nm": 2.14, "refractive_index_at_589_nm_by_polarisation": {"across c": 2.19, "along c": 2.02}, "birefringence_at_long_wavelengths": 0.144, "birefringence_at_589_nm": 0.182, "abbe_number": null, "onset_of_direct_absorption_at_1_per_μm_eV": 2.77, "onset_above_band_gap_eV": 0.03, "onset_of_direct_absorption_at_10_per_μm_eV": 4.59, "direct_absorption_at_589_nm_per_μm": 0, "efficiency_of_an_ideal_solar_cell_0.5_μm_thick_by_direct_absorption_percent": 4.9}, "ground_state": {"method": "r²SCAN+rVV10", "program": "our DFT code", "energy_above_hull_meV_per_atom": 16, "magnetic_order_without_4f_moments": "antiferromagnetic"}, "notes_on_the_results": {"notes": ["Every transition is moved up by 1.76 eV, which makes the least direct gap 2.74 eV, as in HSE06. That is also its band gap.", "The transition across r²SCAN+rVV10's least direct gap is forbidden or nearly so: its Kane energy 2|p|²/m is under 0.01 eV. The first transition at that point whose mean Kane energy is 1 eV or more lies 3.02 eV higher.", "Some polarisation reaches 1 per μm at 2.74 eV, and at 3.39 eV all of them do, a spread of 0.65 eV. By axis, it is first reached at 2.75 eV across c and 3.38 eV along c. In between, the strongest absorption falls back to 0.27 per μm, at 2.92 eV.", "Up to 10 eV, the mean ε₂, smoothed by 0.1 eV, has peaks of 0.52 at 3.6 eV, 5.2 at 5.7 eV and 7.0 at 8.8 eV.", "The mean index rises by 0.0665 from 656 to 486 nm, for an Abbe number of 17.1, which doesn't count, since the crystal absorbs at or near those wavelengths.", "Sunlight (AM1.5G) offers 3.7 mA/cm² above the band gap of 2.74 eV, of which a film 500 nm thick on a mirror, with no reflection at its front, absorbs 2.2. With only the radiative loss of a perfect absorber with that gap, a film's efficiency would be 4.9%. That is as uncertain as the absorption near the edge.", "The shift exceeds the gap that it corrects, so the strength of the absorption near the edge is uncertain. Where that absorption is strong, the index is uncertain too, even at long wavelengths. In a magnet one shift for all transitions is crude, and those within an ion's own shell, which colour many such crystals, are missing. Its magnetic order, with its orbitals, has less symmetry than the given structure, and so adds to any difference between polarisations. Domains, or warmth, would average that part out. With uranium, spin–orbit coupling could lower the edge by anything from almost nothing to about 1.2 eV, and no value from this spectrum is corrected for that. If p, d or f levels of uranium form a band edge, spin–orbit coupling mixes them, which can brighten a weak or forbidden transition, though not one that parity forbids, and can shrink the spread between polarisations. The 4f electrons of Dy are held in the core, so every transition from or to them is missing, and the real crystal can absorb light below these onsets. r²SCAN+rVV10 misplaces the f levels of uranium, so the transitions from or to them are unreliable.", "The order of its spins splits polarisations that the given structure makes alike, so the spread of the onsets is unsure, and the birefringence may owe something to that order.", "The remaining notes are on the crystal's structure and ground state.", "A distortion to a lower symmetry strains the crystal by up to 0.2%, which is averaged out in the structure that is given."]}, "run_times": {"this_property": ["Our DFT code, HSE06 single point with band energies, 2 runs (30 atoms, 12 k-points, bands at 6 k-points, spin-polarised): 52 to 85 min each on 32 vCPUs (Intel Xeon).", "Our DFT code, PBEsol+U single point, 2 runs (30 atoms, 4 k-points, spin-polarised): 44 s to 4.6 min each on 4 vCPUs (Intel Xeon).", "Our DFT code, PBEsol+U search for the lowest filling of the orbitals (30 atoms, 4 k-points, spin-polarised, light settings): 11 min on 4 vCPUs (Intel Xeon).", "Our DFT code, r²SCAN+rVV10 single point with independent-particle optics, with its SCF unconverged, 2 runs (30 atoms, 60 k-points, 199 empty bands, spin-polarised): 12 to 24 min each on 16 vCPUs (Intel Xeon).", "Our DFT code, r²SCAN+rVV10 single point with independent-particle optics (30 atoms, 60 k-points, 199 empty bands, k·p interpolation between the k-points, spin-polarised): 45 min on 32 vCPUs (AMD EPYC).", "Our DFT code, r²SCAN+rVV10 single point with independent-particle optics (30 atoms, 60 k-points, 1 k-point for the optics, 100 empty bands, spin-polarised): 25 min on 16 vCPUs (Intel Xeon).", "Together these used 114 vCPU-hours."]}}